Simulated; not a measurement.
{"title": "H* + H* → H₂(g), at neighbouring atoms of two dimers in one row (Ge–H and Ge–H) on H-covered Si(001)-2×1, with its top three layers of Ge", "sort": "recombinative desorption", "process": "epitaxy on Si from the vapour, or its doping, pretreatment or contamination", "equation": "H* + H* → H₂(g)", "surface": "H-covered Si(001)-2×1, with its top three layers of Ge: rows of dimers, eight to a cell. Each dangling bond bears H. The site is neighbouring atoms of two dimers in one row (Ge and Ge), which each bear H. In the equation, * marks a group on the surface.", "series": [{"series": "recombinative desorption, as the top layers change (reaction: H* + H* → H₂(g); crystal: Si; face: (001)-2×1; cover of the other sites: H; site: neighbouring atoms of two dimers in one row)", "what_changes": "the top layers", "here": "with its top three layers of Ge, at neighbouring atoms of two dimers in one row (Ge–H and Ge–H)"}, {"series": "recombinative desorption, as the site changes (reaction: H* + H* → H₂(g); crystal: Si; face: (001)-2×1; cover of the other sites: H; top layers: with its top three layers of Ge)", "what_changes": "the site", "here": "at neighbouring atoms of two dimers in one row (Ge–H and Ge–H)"}, {"series": "recombinative desorption, as the cover of the other sites changes (reaction: H* + H* → H₂(g); crystal: Si; face: (001)-2×1; top layers: with its top three layers of Ge; at neighbouring atoms of two dimers in one row (Ge–H and Ge–H))", "what_changes": "the cover of the other sites", "here": "H"}, {"series": "recombinative desorption, as the reaction changes (crystal: Si; face: (001)-2×1; cover of the other sites: H; site: neighbouring atoms of two dimers in one row; top layers: with its top three layers of Ge)", "what_changes": "the reaction", "here": "H* + H* → H₂(g), at neighbouring atoms of two dimers in one row (Ge–H and Ge–H)"}], "method": {"slab": "The slab has 7 atomic layers, and was built at the bulk's r²SCAN+rVV10 lattice constants. Its lowest two layers are held, as is the underside's ending of H. The top's reconstruction and cover were chosen, and weren't tested against others. For this record DFT relaxed all but the 64 held atoms of the slab's 160 (Ge₄₈Si₆₄H₄₈), in a periodic cell of 15.37 by 15.37 Å at 90° (2.36 nm²) that is 25 Å high.", "dft": "Plane-wave PAW DFT in our DFT code, with a cutoff of 510 eV (around which the plane waves fade out), the single k-point (0.25, 0.25), Gaussian smearing of 0.02 eV and a dipole correction. Each gas is one molecule in a box, at the same cutoff. Structures were converged on r²SCAN+rVV10's own forces, to 0.03 eV/Å unless a doubt says otherwise, by our optimiser, in which a learned potential only chooses the next point. Each energy is then a single point with a search for lower electronic states, magnetic ones included. The values in HSE06-D3(BJ), rev-vdW-DF2 and RPBE are such single points on r²SCAN+rVV10's structures, and not those methods' own minima or saddles. RPBE has no dispersion term, so can put a state that dispersion binds, as it does a large adsorbed molecule, far too high.", "search": "Paths were searched with the potential PET-MAD (PET-MAD-S 1.6, learned from r²SCAN without spin), with D3(BJ) added. From 1 choice of reacting atoms it relaxed 95 poses with the bonds half made, tried to climb from 1 of them to saddles, and drove the bonds from 10 other starts, and found 11 paths, repeats included. One of the lowest paths was then tried in DFT. A lower path, or another reaction altogether, may exist.", "clusters": "A value “on a cluster” is the slab's in HSE06-D3(BJ), plus the named method's less HSE06-D3(BJ)'s on H16Ge9, which is cut from each structure around the reacting atoms, with H on its 12 cut bonds. A gas is its own cluster. Those runs are our DFT code's, all-electron and scalar-relativistic, with the functionals in x2c-TZVPPall with added diffuse functions, and with no counterpoise correction. Whatever the cluster leaves out, such as most of a molecule's binding by dispersion, stays the hybrid's. As a test of the cut, the change from r²SCAN+rVV10 to HSE06-D3(BJ) in the reaction energy differs by 0.02 eV between cluster and slab, or 1% of that value.", "zero_point_terms": "They are harmonic, from the vibrations of 11 atoms at and around the reacting bonds, with all the others held. Each is for r²SCAN+rVV10's own states, and needn't suit a method whose value is between others."}, "known_errors": ["This sort of step missed our check against measurements. Against 6 measured barriers to the desorption of H₂ from Si, Ge and diamond, and of HCl and HBr from Ge, with zero-point terms added and the lowest of our mechanisms for each, r²SCAN+rVV10 was off by 0.33 eV on average (15% of their mean size), and too high in 4. On the same structures the error was 0.34 eV (15%) in HSE06-D3(BJ), 0.43 eV (19%) in rev-vdW-DF2, 0.49 eV (21%) in RPBE. Of 8 differences over 0.3 eV between those cases, r²SCAN+rVV10 had the right sign in 8, and was off by 0.63 eV (39%) on average. Most of the references rest on desorption peaks with an assumed prefactor, and are uncertain by about 15%. The largest misses, on diamond, are each for one mechanism. ", "In 94 random steps of this kind, a second search with two to four times the tries found a path more than 0.1 eV lower, or one with no barrier, in 6, where barriers averaged 1.0 eV. Six slower ones hadn't ended, and neither search can find a mechanism that wasn't among its routes.", "On our structures, mostly of non-metals, VASP's single points repeated 133 of r²SCAN+rVV10's barriers to 0.008 eV on average (1% of their mean size), and 159 reaction energies to 0.012 eV (1%). A finer k-mesh moved such values by under 0.01 eV on average (under 1%), and by 0.17 eV at most.", "Energies are electronic ones, extrapolated to no smearing, with no zero-point, thermal or entropy terms and no spin–orbit coupling. They hold for this slab and coverage, and the slab's size wasn't varied for this case."], "reacting_bonds": {"site_and_mechanism": "the two groups join and leave", "bonds_to_form": ["H159–H160"], "bonds_to_break": ["Ge11–H159", "Ge15–H160"]}, "outcome": "No saddle was found. The path rose to a shallow minimum 1.69 eV above its start. So as far as it was followed, the step needs only the rise to the path's end. The rest of the way to the gas wasn't calculated.", "values": [{"quantity": "rise with no saddle", "definition": "The energy of the path's end less that of the surface before the step. r²SCAN+rVV10 found no saddle on the way. The other methods didn't test for one.", "eV": {"r²SCAN+rVV10": 1.69, "HSE06-D3(BJ)": 1.72, "rev-vdW-DF2": 1.37, "RPBE": 1.38, "ωB97M-V on a cluster": null}, "agreement": "The slab's 3 methods with dispersion span 0.35 eV, or 21% of r²SCAN+rVV10's value.", "zero_point_term_to_add_eV": {"r²SCAN+rVV10": -0.09}}, {"quantity": "reaction energy", "definition": "The energy of the products apart less that of the surface before the step. It's negative where the step releases energy. The surface after is the lowest of 3 relaxed forms.", "eV": {"r²SCAN+rVV10": 1.68, "HSE06-D3(BJ)": 1.7, "rev-vdW-DF2": 1.2, "RPBE": 1.09, "ωB97M-V on a cluster": 1.81}, "agreement": "The slab's 3 methods with dispersion agree on the sign, and span 0.50 eV, or 30% of r²SCAN+rVV10's value. RPBE, without dispersion, has the same sign as r²SCAN+rVV10.", "zero_point_term_to_add_eV": {"r²SCAN+rVV10": -0.14}}, {"quantity": "reaction energy before anything leaves", "definition": "The energy of the path's end less that of the surface before the step.", "eV": {"r²SCAN+rVV10": 1.69, "HSE06-D3(BJ)": 1.72, "rev-vdW-DF2": 1.37, "RPBE": 1.38, "ωB97M-V on a cluster": null}, "agreement": "The slab's 3 methods with dispersion agree on the sign, and span 0.35 eV, or 21% of r²SCAN+rVV10's value. RPBE, without dispersion, has the same sign as r²SCAN+rVV10.", "zero_point_term_to_add_eV": {"r²SCAN+rVV10": -0.09}}, {"quantity": "desorption energy of what leaves", "definition": "The energy of the products apart less that of the path's end. It includes the surface's relaxation afterwards, and no barrier to it was searched for.", "eV": {"r²SCAN+rVV10": -0.01, "HSE06-D3(BJ)": -0.02, "rev-vdW-DF2": -0.17, "RPBE": -0.29, "ωB97M-V on a cluster": null}, "agreement": "The slab's 3 methods with dispersion agree on the sign, and span 0.16 eV.", "zero_point_term_to_add_eV": {"r²SCAN+rVV10": -0.05}}], "notes": ["In rev-vdW-DF2 the atoms' moments differ much from r²SCAN+rVV10's in the path's end.", "ωB97M-V on a cluster gave no energy for the path's end. A closed shell or a doublet on the cluster can't stand for the slab's spin."], "states": {"about": "All of these are r²SCAN+rVV10's, unless a key names another method. An atom's number is its place in the cell, and a bonded neighbour is any atom within about 1.3 times the sum of the covalent radii, which at a saddle can be a mere contact. Energies count from the surface before the step, with any arriving gas far away. Stiff vibrations are the harmonic ones above 1300 cm⁻¹, of the atoms around the reacting bonds alone. Bader's charges are left out where their basins were doubtful, and on a slab with covalent bonds between like atoms, where their signs can mislead. Löwdin's are on another scale, and are too positive by the electrons that their orbitals miss, as their mean shows. Atoms' moments are Hirshfeld's. A slab's gap and edges are those of the whole thin slab at its k-points, surface states and underside included, so they aren't the material's own. Those points omit Γ, so they can overstate even the slab's gap, and serve only to compare states. Where a molecule has no bound empty level, its LUMO is a state of its box. The dipole is the whole cell's, and is positive where its positive end is on top.", "in_order": [{"state": "the surface before the step", "is": "a minimum", "energy_eV": 0.0, "lengths_Å": {"H159–H160": 3.85, "Ge11–H159": 1.54, "Ge15–H160": 1.54}, "stiff_vibrations_per_cm": [2058, 2061, 2063, 2068], "bonded_neighbours_Å": {"Ge11": "H159 1.54, Ge23 2.40, Ge27 2.40, Ge12 2.48", "Ge15": "H160 1.54, Ge31 2.40, Ge27 2.41, Ge16 2.48", "H159": "Ge11 1.54", "H160": "Ge15 1.54"}, "loewdin_charges_e": {"Ge11": 0.1, "Ge15": 0.1, "H159": -0.02, "H160": -0.02, "mean of all atoms": 0.03}, "gap_eV": {"r²SCAN+rVV10": 1.77, "HSE06-D3(BJ)": 2.2}, "band_edges_from_the_vacuum_eV": {"r²SCAN+rVV10": {"highest_filled": -5.0, "lowest_empty": -3.24}, "HSE06-D3(BJ)": {"highest_filled": -5.2, "lowest_empty": -3.01}}, "dipole_e_Å": 0.25}, {"state": "the path's start", "is": "a minimum", "energy_eV": 0.0, "lengths_Å": {"H159–H160": 3.84, "Ge11–H159": 1.54, "Ge15–H160": 1.54}}, {"state": "the path's end", "is": "a minimum", "energy_eV": 1.69, "lengths_Å": {"H159–H160": 0.75, "Ge11–H159": 2.85, "Ge15–H160": 2.82}, "stiff_vibrations_per_cm": [2057, 2061, 4217], "bonded_neighbours_Å": {"Ge11": "Ge27 2.41, Ge23 2.41, Ge12 2.50", "Ge15": "Ge27 2.41, Ge31 2.41, Ge16 2.50", "H159": "H160 0.75", "H160": "H159 0.75"}, "loewdin_charges_e": {"Ge11": 0.01, "Ge15": 0.02, "H159": 0.03, "H160": 0.03, "mean of all atoms": 0.03}, "moments_muB": {"cell": 0.0, "Ge15": 0.44, "Ge11": -0.44}, "gap_eV": {"r²SCAN+rVV10": 0.92, "HSE06-D3(BJ)": 1.28}, "dipole_e_Å": 0.2}, {"state": "the surface after the step", "is": "a minimum", "stiff_vibrations_per_cm": [2030, 2068], "bonded_neighbours_Å": {"Ge11": "Ge27 2.47, Ge23 2.48, Ge12 2.57", "Ge15": "Ge27 2.38, Ge31 2.38, Ge16 2.48"}, "loewdin_charges_e": {"Ge11": -0.1, "Ge15": 0.2, "mean of all atoms": 0.03}, "gap_eV": {"r²SCAN+rVV10": 0.89, "HSE06-D3(BJ)": 1.28}, "band_edges_from_the_vacuum_eV": {"r²SCAN+rVV10": {"highest_filled": -4.99, "lowest_empty": -4.1}, "HSE06-D3(BJ)": {"highest_filled": -5.17, "lowest_empty": -3.89}}, "dipole_e_Å": 0.18}, {"state": "the leaving gas", "is": "a molecule of H₂", "lengths_Å": {"H159–H160": 0.74}, "stiff_vibrations_per_cm": [4425], "bonded_neighbours_Å": {"H159": "H160 0.74", "H160": "H159 0.74"}, "loewdin_charges_e": {"H159": 0.04, "H160": 0.04, "mean of all atoms": 0.04}, "homo_lumo_gap_eV": {"r²SCAN+rVV10": 10.91, "HSE06-D3(BJ)": 11.48}}]}, "structures": {"about": "Positions in Å of the reacting groups and the atoms that hold them, with the vacuum along +z. The slab is periodic in its plane, so two bonded atoms may be printed a cell apart. The minima and saddles are r²SCAN+rVV10's.", "the path's start": "Ge11 8.37 7.69 15.22; Ge12 10.85 7.69 15.22; Ge15 8.37 11.53 15.22; Ge16 10.85 11.53 15.22; Ge23 7.77 5.76 13.90; Ge27 7.77 9.61 13.90; Ge31 7.77 13.45 13.90; H159 7.78 7.69 16.63; H160 7.78 11.53 16.64", "the path's end": "Ge11 8.35 7.68 15.25; Ge12 10.85 7.68 15.22; Ge15 8.36 11.54 15.23; Ge16 10.86 11.54 15.22; Ge23 7.77 5.77 13.90; Ge27 7.76 9.60 13.93; Ge31 7.77 13.45 13.89; H159 7.91 9.25 17.58; H160 7.90 10.00 17.55"}, "run_times": ["relaxations with the learned potential PET-MAD and D3(BJ) (160 atoms): 28 s on 8 vCPUs (Intel Xeon).", "search for the step's paths with the learned potential PET-MAD and D3(BJ) (160 atoms): 621 s on 16 vCPUs (Intel Xeon).", "r²SCAN+rVV10 relaxation in our DFT code, with the learned potential PET-MAD choosing the steps, 6 runs (158 to 160 atoms): 81 to 1,641 s each on 16 vCPUs (AMD EPYC, AMD EPYC 9755, Intel Xeon).", "r²SCAN+rVV10 single point in our DFT code, with a search for lower electronic states, 8 runs (158 to 160 atoms): 137 to 668 s each on 16 vCPUs (AMD EPYC, Intel Xeon, Intel Xeon 6975P-C, Intel Xeon Platinum 8375C).", "r²SCAN+rVV10 search for saddles and their ends in our DFT code, with the learned potential PET-MAD choosing the steps (160 atoms): 5,075 s on 16 vCPUs (AMD EPYC).", "r²SCAN+rVV10 relaxation of a molecule in our DFT code, with the learned potential PET-MAD choosing the steps (2 atoms): 90 s on 8 vCPUs (Intel Xeon).", "r²SCAN+rVV10 single point of a molecule in our DFT code, with a search for lower electronic states (2 atoms): 41 s on 8 vCPUs (Intel Xeon).", "rev-vdW-DF2 single point of a molecule in our DFT code, with a search for lower electronic states (2 atoms): 20 s on 8 vCPUs (Intel Xeon).", "RPBE single point of a molecule in our DFT code, with a search for lower electronic states (2 atoms): 10 s on 8 vCPUs (AMD EPYC 9755).", "HSE06-D3(BJ) single point of a molecule in our DFT code, with a search for lower electronic states (2 atoms): 21 s on 8 vCPUs (Intel Xeon).", "rev-vdW-DF2 single point in our DFT code, with a search for lower electronic states (160 atoms): 126 s on 16 vCPUs (AMD EPYC).", "RPBE single point in our DFT code, with a search for lower electronic states (160 atoms): 163 s on 16 vCPUs (AMD EPYC 9755).", "HSE06-D3(BJ) single point in our DFT code, with a search for lower electronic states (160 atoms): 1,201 s on 16 vCPUs (AMD EPYC).", "rev-vdW-DF2 single points on 2 structures in our DFT code, with a search for lower electronic states (160 atoms): 370 s on 16 vCPUs (AMD EPYC).", "RPBE single points on 2 structures in our DFT code, with a search for lower electronic states (160 atoms): 340 s on 16 vCPUs (AMD EPYC).", "HSE06-D3(BJ) single points on 2 structures in our DFT code, with a search for lower electronic states (160 atoms): 2,400 s on 16 vCPUs (AMD EPYC).", "r²SCAN+rVV10 force constants by finite differences in our DFT code, 3 runs (158 to 160 atoms): 852 to 3,655 s each on 16 vCPUs (AMD EPYC).", "r²SCAN+rVV10 force constants by finite differences in our DFT code (2 atoms): 44 s on 8 vCPUs (Intel Xeon).", "single points of a molecule or a capped cluster in HSE06-D3(BJ), ωB97M-V, r²SCAN+rVV10, in a triple-zeta basis, in our DFT code, 3 runs (2 to 25 atoms): 5 to 107 s each on 8 vCPUs (AMD EPYC 9755)."]}